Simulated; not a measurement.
{"formula": "Ba3CoNb2O9", "space_group": "P-3m1", "property": "electric field gradients and quadrupole couplings", "method": {"name": "r²SCAN+U (U = 2.3 eV on Co)", "program": "dft", "known_error": "In our tests on 74 crystals, none a known magnet or with a U, 83 quadrupole couplings lay typically 10% from the measured ones, but small ones can be far off, and in four salts with nearly degenerate d orbitals Fe's Mössbauer splittings were mostly 1.6 to 3 times too large."}, "notes": ["The gradients are for atoms at rest. Vzz is the tensor's principal value of largest size. A coupling is the size of eQVzz/h, for the isotope's tabulated quadrupole moment Q (Stone, IAEA, INDC(NDS)-0833, 2021). A site's number counts its element's sites in the structure's order.", "The gradients are those of the magnetic state, whose order, uneven filling of the orbitals or slight distortion can give a site a gradient or an asymmetry that the structure's symmetry forbids. Where it makes a site's atoms differ, the largest is given. An NQR line leaves out the hyperfine field of that order, which would split it.", "The remaining notes are on the crystal's structure and ground state.", "In our tests on oxides, the gap in r²SCAN with a U missed measured ones by 0.5 eV on average, and was about as often too wide as too narrow.", "r²SCAN+U can choose the wrong magnetic order, or give one to a crystal that really has none."], "caution": "The crystal's structure or ground state is in some doubt; see the notes after the results.", "structure": {"cell": {"a": 5.784, "c": 7.114}, "sites": [["Ba", "1a", 0, 0, 0], ["Ba", "2d", "1/3", "2/3", 0.3357], ["Co", "1b", 0, 0, 0.5], ["Nb", "2d", "1/3", "2/3", 0.8227], ["O", "3e", 0.5, 0, 0], ["O", "6i", 0.1722, 0.8278, 0.6753]], "relaxed_in": "r²SCAN+U (U = 2.3 eV on Co)", "starting_structure": "a calculated one from the Materials Project"}, "values": {"sites": {"Ba1": {"Vzz_1e21_V_per_m2": 0.056, "asymmetry": 0.02, "isotope": "137Ba", "quadrupole_coupling_size_MHz": 0.32, "highest_NQR_line_MHz": 0.16}, "Ba2": {"Vzz_1e21_V_per_m2": 0.55, "asymmetry": 0.0, "isotope": "137Ba", "quadrupole_coupling_size_MHz": 3.15, "highest_NQR_line_MHz": 1.58}, "Co": {"Vzz_1e21_V_per_m2": 10.0, "asymmetry": 0.0, "isotope": "59Co", "quadrupole_coupling_size_MHz": 102, "highest_NQR_line_MHz": 21.8}, "Nb": {"Vzz_1e21_V_per_m2": 0.79, "asymmetry": 0.01, "Vzz_axis": "along c", "isotope": "93Nb", "quadrupole_coupling_size_MHz": 6.13, "highest_NQR_line_MHz": 1.02}, "O1": {"Vzz_1e21_V_per_m2": 1.83, "asymmetry": 0.04, "isotope": "17O", "quadrupole_coupling_size_MHz": 1.13, "highest_NQR_line_MHz": 0.34}, "O2": {"Vzz_1e21_V_per_m2": 1.54, "asymmetry": 0.15, "isotope": "17O", "quadrupole_coupling_size_MHz": 0.952, "highest_NQR_line_MHz": 0.284}}}, "ground_state": {"method": "r²SCAN+U", "program": "dft", "energy_above_hull_meV_per_atom": 0, "magnetic_order": "antiferromagnetic"}, "notes_on_the_results": {"notes": ["By Löwdin's projections, Nb's d orbitals hold 3.10 electrons, and dxy + dx²−y² − (dxz + dyz)/2 − dz² is +0.02, with z along the axis of Vzz. These counts move charge from anions to cations, so they compare only between sites with like neighbours, and to about 0.03 electron. A positive imbalance makes Vzz more positive, but uneven p orbitals, which aren't counted, often outweigh it.", "The remaining notes are on the crystal's structure and ground state.", "The electrons with a U may settle in several states, and this is the lowest that a search found in this cell."]}, "run_times": {"this_property": ["r²SCAN+U single point with electric field gradients (30 atoms, 144 k-points, spin-polarised): 38 s on 16 vCPUs (AMD EPYC).", "r²SCAN+U single point (30 atoms, 144 k-points, spin-polarised): 50 s on 16 vCPUs (Intel Xeon).", "Together these used 23 vCPU-minutes."]}}